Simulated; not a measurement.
{"formula": "Sr2ScGaO5", "space_group": "Ima2", "property": "point defect", "of": {"defect": "O vacancy", "site": ["O", "8c", 0.012, 0.7465, 0.2459]}, "method": {"name": "DD-RSH-CAM supercell at one k-point, with the atoms held where r²SCAN left them after a search in PBEsol, and corrected for its size", "program": "VASP 6.6.1, with our DFT code for the band gap and the permittivities, and pydefect 0.10.1 for the correction", "known_error": "Seven anion vacancies' levels were 0.2 eV from measured ones on average."}, "notes": ["In our tests on nine oxides of Zn, Cd or main-group metals, DD-RSH-CAM's gap was always wider than the measured one, by 0.7 eV on average. So this gap may be too wide, and levels may lie nearer one edge or both than is given.", "The remaining notes are on the crystal's structure and ground state.", "The gap in r²SCAN is typically 20 to 30% too narrow, by our tests."], "caution": "Some of these results are doubtful; see the notes after them.", "values": {"host_band_gap_eV": 6.0, "stable_charges": [2, 1, 0], "further_charges_may_be_stable": true, "transition_levels": [{"charges": "+2/+1", "above_valence_band_eV": 3.91, "below_conduction_band_eV": 2.08}, {"charges": "+1/0", "above_valence_band_eV": 5.05, "below_conduction_band_eV": 0.94}]}, "structure": {"cell": {"a": 15.112, "b": 5.925, "c": 5.697}, "sites": [["Sr", "8c", 0.1116, 0.0205, 0], ["Sc", "4a", 0, 0, 0.4937], ["Ga", "4b", 0.25, 0.5722, 0.0238], ["O", "4b", 0.25, 0.6592, 0.3447], ["O", "8c", 0.012, 0.7465, 0.2459], ["O", "8c", 0.1441, 0.0663, 0.4721]], "relaxed_in": "r²SCAN", "starting_structure": "a calculated one from the Materials Project"}, "ground_state": {"method": "r²SCAN", "program": "our DFT code", "energy_above_hull_meV_per_atom": 0, "magnetic_order": "none"}, "notes_on_the_results": {"notes": ["Charges from +2 to 0 were calculated, in a supercell of 90 atoms whose images lie 11.8 Å apart. There, at one mean-value k-point, away from Γ, VASP relaxed eight defect structures with PBEsol, and then, with r²SCAN, the best at each charge that the defect held. A relaxation stops, often at its first step in the second functional, once it is predicted to gain under 4 meV more in the first or 8 meV in the second, and that gain is counted. One that runs out of steps may have up to 50 meV left. The size correction (after Kumagai and Oba) uses a static permittivity of 12 to 21 by axis. Of three sites it is on the one that is lowest at a charge of +2, by 0.96 and 1.90 eV in PBEsol. Its other charges were started only there, and on another site its levels may differ.", "VASP then ran DD-RSH-CAM on three of the defect's structures and on the perfect cell, with the atoms held. Those are the states that were stable in r²SCAN or might become so, and the hybrid hasn't tested any other charge. The valence-band top is the perfect cell's highest level, moved by r²SCAN's step from its k-point to the true top, and the gap of 6.0 eV is DD-RSH-CAM's by our DFT code. DD-RSH-CAM's share of exact exchange falls from 100% at short range to 27% at long range, which is the inverse of the crystal's electronic permittivity, and is half way between at 0.3 Å.", "As the Fermi level rises through the gap, the defect's charge seems to go from +2 to +1, then 0. (+2/+1) lies 3.91 eV above the valence-band top and 2.08 eV below the conduction-band bottom. (+1/0) lies 5.05 eV above the valence-band top and 0.94 eV below the conduction-band bottom. No negative state was found to be stable in the gap.", "Counting from the valence-band top, the study from r²SCAN's energies, in HSE06's gap of 4.5 eV, has (+2/+1) at 3.04 eV; (+1/0) at 4.07 eV. That puts (+2/+1) 1.47 eV and (+1/0) 0.43 eV below HSE06's conduction-band bottom.", "At a charge of +2, its 2 nearest Sc (at first 2.06 Å away) move about 0.15 Å outwards. At a charge of +1, with one unpaired electron and 45% of the atoms' spin on two Sc, its 2 nearest Sc (at first 2.06 Å away) move about 0.05 Å outwards. At a charge of 0, its 2 nearest Sc (at first 2.06 Å away) move by under 0.05 Å on average.", "No run was made at a negative charge, since the search stops where PBEsol shows no level of the defect's own for more electrons, so such a state isn't ruled out.", "The study in r²SCAN has these doubts, which the hybrid hasn't tested. A separate search, for the crystal's neutral vacancies, which our DFT code relaxed from a learned potential's guesses, found this defect lower, with a formation energy at the valence-band top of 0.65 eV at a charge of 0, though perhaps on another site. So a stable charge or a level may be missing or wrong here."]}, "run_times": {"this_property": ["Our DFT code, r²SCAN DFPT permittivity and Born charges with their ground state (18 atoms, 32 k-points, further k-points of its own for the field's response): 38 s on 4 vCPUs (AMD EPYC 9R45).", "Our DFT code, RPA@r²SCAN dielectric matrix at one q-point with its ground state (18 atoms, 4 k-points, 1,064 empty bands, 150 eV screening cutoff): 39 s on 16 vCPUs (AMD EPYC).", "Our DFT code, DD-RSH-CAM single point (18 atoms, 32 k-points): 53 s on 16 vCPUs (AMD EPYC 9R45).", "Our DFT code, r²SCAN single point (18 atoms, 32 k-points): 11 s on 4 vCPUs (AMD EPYC).", "Our DFT code, HSE06 single point (18 atoms, 32 k-points): 54 s on 16 vCPUs (AMD EPYC).", "Our DFT code, r²SCAN single point with band energies (18 atoms, 75 k-points, bands at 4 k-points): 16 s on 4 vCPUs (AMD EPYC).", "Our DFT code, r²SCAN DFPT Γ-point phonons, permittivity and Born charges with their ground state (18 atoms, 32 k-points, further k-points of its own for the field's response): 6.7 min on 4 vCPUs (AMD EPYC 7R43).", "pydefect, finite-size charge corrections, 9 runs: 2 to 3 s each on 4 vCPUs (AMD EPYC), summing to 21 s.", "Its runs, timed or not, include those on the perfect crystal, and the semilocal search for the defect's structures."]}}